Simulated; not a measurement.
{"formula": "Cs2CaTa6Cl18", "space_group": "R-3", "property": "relaxed structure and formation energy", "method": {"name": "r²SCAN", "program": "dft", "known_error": "On oxides and halides in our tests, it missed measured formation enthalpies by 0.07 eV per atom and volumes by 1% on average. Its competing phases and elements may have used any of our builds. Put on one zero, their energies agreed within 0.13 meV per atom in nine of ten, but about one magnetic run in fifty ended in another state."}, "notes": ["A learned potential took the relaxation's first steps, and DFT finished it. No distortion of lower symmetry was looked for, except any that an order of spins or orbitals brings, so the crystal may be unstable against one.", "The values with spin–orbit coupling rest on a further run, with no atom moved. All the others leave it out.", "The hull is built from a list of measured and predicted phases of these elements, in the same method. Most of those were relaxed by a learned potential and then loosely by DFT, which in a few left the potential's cell as it was.", "In our tests the cohesive energies of 22 transition metals missed by 0.4 eV per atom on average, and a compound carries its elements' errors in proportion.", "A label such as Cl1 counts that element's sites, in the structure's order.", "The formation energy is relative to bcc Cs, fcc Ca, bcc Ta and Cl₂ molecules.", "Our list of phases has no other structure of this formula, so none was compared.", "The gap of a halide in r²SCAN is typically 25 to 35% too narrow, by our tests.", "With spin–orbit coupling a gap in r²SCAN is usually too narrow, so it needn't be nearer the real one than the gap without."], "structure": {"cell": {"a": 9.504, "c": 26.023}, "sites": [["Cs", "6c", 0, 0, 0.2754], ["Ca", "3a", 0, 0, 0], ["Ta", "18f", 0.041, 0.1922, 0.5451], ["Cl", "18f", 0.0144, 0.2453, 0.938], ["Cl", "18f", 0.0486, 0.2299, 0.392], ["Cl", "18f", 0.0544, 0.2578, 0.1662]], "relaxed_in": "r²SCAN", "before_relaxation": {"source": "a calculated one from the Materials Cloud three-dimensional crystals database, as copied in the data set Massive Atomic Diversity", "space_group": "R-3", "cell": {"a": 9.374, "c": 25.688}, "sites": [["Cs", "6c", 0, 0, 0.2756], ["Ca", "3a", 0, 0, 0], ["Ta", "18f", 0.0404, 0.1938, 0.5455], ["Cl", "18f", 0.0179, 0.2478, 0.9381], ["Cl", "18f", 0.0477, 0.2311, 0.3914], ["Cl", "18f", 0.0537, 0.2546, 0.1661]]}}, "values": {"formation_energy_eV_per_atom": -1.81, "energy_above_hull_meV_per_atom": 0, "cohesive_energy_eV_per_atom": 4.57, "band_gap_eV": 1.55, "gap_is_direct": false, "least_direct_gap_eV": 1.57, "density_g_per_cm3": 4.97, "volume_Å3_per_atom": 25.13, "magnetic_order": "none", "formation_energy_with_spin_orbit_eV_per_atom": -1.807, "band_gap_with_spin_orbit_eV": 1.42, "least_direct_gap_with_spin_orbit_eV": 1.42, "dimensions_of_bonding": 3, "is_polar": false, "nearest_neighbours_Å": {"Ta–Cl": 2.46, "Ca–Cl": 2.78, "Cs–Cl": 3.62}, "neighbours": {"Cs": "12 Cl (6 at 3.62, 3 at 3.63 and 3 at 3.65 Å) [CsCl₁₂ anticuboctahedron]", "Ca": "6 Cl at 2.78 Å [CaCl₆ octahedron]", "Ta": "5 Cl (2 at 2.46, 2 at 2.47 and 1 at 2.63 Å) and 4 Ta (2 at 2.88 and 2 at 2.89 Å)", "Cl1": "1 Ta at 2.63 Å, 1 Ca at 2.78 Å and 1 Cs at 3.62 Å", "Cl2": "2 Ta at 2.47 Å (71° apart) and 2 Cs at 3.63 and 3.65 Å", "Cl3": "2 Ta at 2.46 Å (72° apart) and 1 Cs at 3.62 Å"}, "lowest_mixture_of_other_formulas": [{"formula": "Ta2Cl5", "space_group": "Ia-3d", "share_of_atoms": 0.544, "formation_energy_eV_per_atom": -1.546, "structure_is_from": "the Materials Project"}, {"formula": "Cs2Ta3Cl9", "space_group": "C2/m", "share_of_atoms": 0.259, "formation_energy_eV_per_atom": -1.775, "structure_is_by_analogy": true}, {"formula": "CsCaCl3", "space_group": "Pm-3m", "share_of_atoms": 0.185, "formation_energy_eV_per_atom": -2.623, "structure_is_from": "the Materials Project"}, {"formula": "Ta", "space_group": "P-42_1m", "share_of_atoms": 0.011, "formation_energy_eV_per_atom": -0.01, "lies_below_the_elements_reference": true, "structure_is_from": "the Materials Project"}], "energy_above_that_mixture_meV_per_atom": -23}, "notes_on_the_results": {"notes": ["Through its 6 Cl, Ca shares corners with 6 Ta. Through its 5 Cl, Ta shares corners with 1 Ca and 4 Ta (Ta–Cl–Ta 71 to 72°). That count leaves out Cs.", "The relaxed crystal is itself among the listed phases, one built by analogy with a form of Cs₂PbTa₆Cl₁₈.", "No moments survive from a start with parallel spins.", "The band gap is indirect, from the zone-boundary point k = (0, 0, 1.5) to a point near k = (0.29, −0.1, 0.67). At their nearest, the two edges' k-points lie 0.28 Å⁻¹ apart. The least direct gap lies at the zone-boundary point k = (0, 0, 1.5). Here k is in the reciprocal axes of the conventional cell."]}, "run_times": {"relaxation_and_ground_state": ["The learned potential PET-MAD, first guess at the structure, which DFT may not use (27 atoms): 15 s on 4 vCPUs (Intel Xeon).", "r²SCAN single point, 2 runs (27 atoms): 20 s (2×2×2 k-mesh) and 29 s (16 k-points, spin-polarised) on 4 vCPUs (AMD EPYC).", "r²SCAN single point (27 atoms, 4×4×4 k-mesh): 12 s on 16 vCPUs (AMD EPYC).", "r²SCAN relaxation (27 atoms, 16 k-points, 5 steps): 10 s on 16 vCPUs (AMD EPYC).", "r²SCAN single point with band energies, 2 runs (27 atoms, 16 k-points): 12 s (bands at 22 k-points) and 21 s (bands at 39 k-points) on 16 vCPUs (AMD EPYC).", "r²SCAN+SOC single point with band energies, 2 runs (27 atoms, 2×2×2 k-mesh): 23 s (with a search for the band edges over many further k-points) and 24 s (bands at 11 k-points) on 16 vCPUs (AMD EPYC).", "Together these used 31 vCPU-minutes."]}}